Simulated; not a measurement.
{"formula": "Co5RhO8", "space_group": "R-3m", "property": "magnetic ground state among collinear orders", "method": {"name": "r²SCAN+U (U = 2.3 eV on Co)", "program": "dft", "known_error": "On oxides and halides with a U in our tests, it told rightly whether a magnet has a net moment or is an antiferromagnet in 158 of 184, missed measured ordered moments by 0.3 μB on average, and gave an order to 10 of 11 that really have none. Its competing phases and elements may have used any of our builds. Put on one zero, their energies agreed within 0.13 meV per atom in nine of ten, but about one magnetic run in fifty ended in another state."}, "notes": ["The moments are spins alone, and a site's is that within a sphere whose radius is about 0.4 of its atom's shortest bond.", "A label such as Co1 counts that element's sites, in the structure's order.", "In our tests on oxides, the gap in r²SCAN with a U missed measured ones by 0.5 eV on average, and was about as often too wide as too narrow."], "caution": "Some of these results are doubtful; see the notes after them.", "values": {"magnetic_order": "antiferromagnetic", "kind_of_order_is_decided_in_this_method": true, "net_moment_μB_per_formula_unit": 0.0, "site_moments_μB": {"Co1": [2.46, -2.46], "O1": [0.03, -0.03], "O2": [0.04, -0.04]}, "list_of_orders": [{"order": "the ground state's order (spins opposed in all of the Co1–Co1 pairs at 3.51 Å and none at 3.66 Å)", "energy_meV_per_magnetic_atom": -17.7}, {"order": "spins opposed in 2/3 of the Co1–Co1 pairs at 3.51 Å and all at 3.66 Å", "energy_meV_per_magnetic_atom": -11.3}, {"order": "spins opposed in 1/3 of the Co1–Co1 pairs at 3.51 Å and all at 3.66 Å", "energy_meV_per_magnetic_atom": -11.1}, {"order": "spins opposed in 2/3 of the Co1–Co1 pairs at 3.51 Å and none at 3.66 Å", "energy_meV_per_magnetic_atom": -7.2}, {"order": "parallel spins", "energy_meV_per_magnetic_atom": 0}]}, "structure": {"cell": {"a": 5.742, "c": 14.481}, "sites": [["Co", "6c", 0, 0, 0.3736], ["Co", "9d", 0.5, 0, 0.5], ["Rh", "3a", 0, 0, 0], ["O", "6c", 0, 0, 0.2366], ["O", "18h", 0.152, 0.848, 0.0929]], "relaxed_in": "r²SCAN+U (U = 2.3 eV on Co)", "starting_structure": "a guess, made by putting other elements into another crystal's structure, and relaxing or resizing it with learned potentials"}, "ground_state": {"method": "r²SCAN+U", "program": "dft", "energy_above_hull_meV_per_atom": 3}, "notes_on_the_results": {"notes": ["By their coarse meshes of k-points, the list's energies can be several meV off.", "Spins are opposed in all of the Co1–Co1 pairs at 3.51 Å and in none at 3.66 Å. The spins form (001) layers 1.2 to 3.7 Å apart, two up and two down.", "This is the lowest state found from 14 collinear starts. The list's distances and energies, per magnetic atom, are from rougher runs with fewer k-points, on the structure relaxed from parallel spins. With the two compared states relaxed and with the full k-points, this state lies 18.2 meV per magnetic atom below parallel spins. The list leaves out further states, from −4.4 up. The atoms that count as magnetic here are 2/5 of the Co.", "The electrons with a U may settle in several states, and this is the lowest that a search found in this cell. A run that starts from free atoms' orbitals, with high parallel spins, ends instead in a metal with moments of 3.0 μB. That lies 208 meV per atom above the lowest state that a search of the orbitals finds, with both on a starting guess that a learned potential had relaxed and DFT hadn't."]}}